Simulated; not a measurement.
{"formula": "Ba3CaGe2O8", "space_group": "P-3m1", "property": "band gap under pressure", "method": {"name": "r²SCAN, from cells of slightly less and more volume with the shape and atoms relaxed, at 0 K", "program": "dft", "known_error": "In our tests of r²SCAN on nine mostly stiff crystals without moments, the gap's dE/d ln V was on average 1.0 eV from the measured one and its dE/dP 7 meV per GPa, though a soft crystal's error per GPa can be many times that."}, "notes": ["The remaining notes are on the crystal's structure and ground state.", "The gap in r²SCAN is typically 20 to 30% too narrow, by our tests."], "structure": {"cell": {"a": 5.895, "c": 7.492}, "sites": [["Ba", "1a", 0, 0, 0], ["Ba", "2d", "1/3", "2/3", 0.3403], ["Ca", "1b", 0, 0, 0.5], ["Ge", "2d", "1/3", "2/3", 0.7861], ["O", "2d", "1/3", "2/3", 0.0158], ["O", "6i", 0.1744, 0.8256, 0.692]], "relaxed_in": "r²SCAN", "starting_structure": "a calculated one from the Alexandria database"}, "values": {"gap_slope_with_pressure_meV_per_GPa": 74.3, "gap_slope_with_log_volume_eV": -6.16, "least_direct_gap_slope_with_log_volume_eV": -5.78, "hydrostatic_bulk_modulus_GPa": 82.9}, "ground_state": {"method": "r²SCAN", "program": "dft", "energy_above_hull_meV_per_atom": 0, "band_gap_eV": 5.04, "magnetic_order": "none"}, "notes_on_the_results": {"notes": ["With 2% less and more volume (steps of 0.02 in ln V), and the shape and atoms relaxed, the pressure changes by +1.73 and −1.59 GPa, which is a bulk modulus of 82.9 GPa. Each 1% of volume changes a by 0.37% and c by 0.25%.", "The r²SCAN gap changes by +123 meV when squeezed and by −123 meV when stretched, so dE/d ln V is −6.16 eV and dE/dP is 74.3 meV per GPa.", "The least direct gap changes by +115 meV when squeezed and by −117 meV when stretched, so its dE/d ln V is −5.78 eV and its dE/dP is 69.8 meV per GPa."]}, "run_times": {"this_property": ["r²SCAN relaxation in a fixed cell, 5 runs (14 atoms, 240 k-points): from 8 s (1 step) to 14 s (6 steps) on 16 vCPUs (AMD EPYC), summing to 57 s.", "r²SCAN single point with band energies, 3 runs (14 atoms, 48 k-points, bands at 36 k-points): 15 to 16 s each on 4 vCPUs (AMD EPYC), summing to 46 s.", "Together these used 18 vCPU-minutes."]}}